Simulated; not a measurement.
{"formula": "Y3CuGeS7", "space_group": "P6_3", "property": "point defect", "of": {"defect": "Y vacancy"}, "method": {"name": "HSE06 supercell at one k-point, with the atoms held where r²SCAN left them after a search in PBEsol, and corrected for its size", "program": "VASP 6.6.1, with our DFT code for the band gap and the permittivities, and pydefect 0.10.1 for the correction", "known_error": "This sort of defect wasn't checked systematically, but donors' levels deeper than 0.1 eV were 0.3 eV from measured ones on average, and anion vacancies' 0.5 eV; it binds localised holes less deeply than our study in r²SCAN, by up to 2 eV in the widest gaps."}, "notes": ["Charges from +3 to −3 were calculated, in a supercell of 48 atoms whose images lie 9.8 Å apart. There, at one mean-value k-point, away from Γ, VASP relaxed 55 defect structures with PBEsol, and then, with r²SCAN, the best at each charge that the defect held. A relaxation stops, often at its first step in the second functional, once it is predicted to gain under 4 meV more in the first or 8 meV in the second, and that gain is counted. One that runs out of steps may have up to 50 meV left. The size correction (after Kumagai and Oba) uses a static permittivity of 14.6 to 16.4 by axis.", "Only the nearest neighbours are listed, so longer bonds may be left out.", "The remaining notes are on the crystal's structure and ground state.", "r²SCAN puts Cu's and Ag's filled d levels too high, so such a compound's gap is typically 0.6 to 1.1 eV too narrow, and can close."], "caution": "Some of these results are doubtful; see the notes after them.", "structure": {"cell": {"a": 9.844, "c": 5.855}, "sites": [["Y", "6c", 0.1359, 0.3582, 0], ["Cu", "2a", 0, 0, 0.0673], ["Ge", "2b", "1/3", "2/3", 0.4185], ["S", "2b", "1/3", "2/3", 0.7929], ["S", "6c", 0.0987, 0.577, 0.2593], ["S", "6c", 0.1013, 0.2581, 0.5462]], "relaxed_in": "r²SCAN", "starting_structure": "a calculated one from the Materials Project"}, "values": {"host_band_gap_eV": 2.86, "stable_charges": [3, 2, 1, -2, -3], "transition_levels": [{"charges": "+3/+2", "above_valence_band_eV": 0.1, "below_conduction_band_eV": 2.76}, {"charges": "+2/+1", "above_valence_band_eV": 0.17, "below_conduction_band_eV": 2.69}, {"charges": "+1/-2", "above_valence_band_eV": 0.73, "below_conduction_band_eV": 2.13}, {"charges": "-2/-3", "above_valence_band_eV": 1.19, "below_conduction_band_eV": 1.67}]}, "ground_state": {"method": "r²SCAN", "program": "our DFT code", "energy_above_hull_meV_per_atom": 0, "magnetic_order": "none"}, "notes_on_the_results": {"notes": ["VASP then ran HSE06 on eight of the defect's structures and on the perfect cell, with the atoms held. Those are the states that were stable in r²SCAN or might become so, and the hybrid hasn't tested any other charge. The valence-band top is the perfect cell's highest level, moved by r²SCAN's step from its k-point to the true top, and the gap of 2.9 eV is HSE06's by our DFT code.", "As the Fermi level rises through the gap, the defect's charge goes from +3 to +2, then +1, then −2, then −3. (+3/+2) lies 0.10 eV above the valence-band top and 2.76 eV below the conduction-band bottom. (+2/+1) lies 0.17 eV above the valence-band top and 2.69 eV below the conduction-band bottom. (+1/−2) lies 0.73 eV above the valence-band top and 2.13 eV below the conduction-band bottom. It takes more than one electron at once (negative U), and there the charge 0 lies 0.54 eV higher and −1 lies 0.12 eV higher. (−2/−3) lies 1.19 eV above the valence-band top and 1.67 eV below the conduction-band bottom.", "Counting from the valence-band top, the study from r²SCAN's energies, in the same gap, has (+3/+1) at 0.09 eV; (+1/−1) unsettled at 0.58 eV; (−1/−2) unsettled at 0.75 eV; (−2/−3) at 1.35 eV. That study's energy at a charge of −2 isn't plain r²SCAN's, whose self-interaction tends to spread a carrier. The trapped hole's energy is taken from its orbital, as calculated in the same structure without that carrier.", "At a charge of −3, its 8 nearest S (at first 2.74 to 3.31 Å away) move about 0.1 Å outwards, and its nearest Cu (at first 3.11 Å away) moves about 0.05 Å inwards. At a charge of −2, with one unpaired electron and 51% of the atoms' spin on one Cu, its 8 nearest S (at first 2.74 to 3.31 Å away) move about 0.1 Å outwards, and its nearest Cu (at first 3.11 Å away) moves about 0.3 Å inwards. At a charge of +1, one S atom nearby moves 1.7 Å towards the site, and then has 2 S at 2.10 Å. At a charge of +2, with one unpaired electron and 47% of the atoms' spin on one Cu and one S, one S atom nearby moves 1.7 Å towards the site, and then has 2 S at 2.10 Å. At a charge of +3, one S atom nearby moves 1.6 Å towards the site, and then has 2 S at 2.11 Å, while one other S atom moves 1.2 Å, and 5 atoms have between them formed 3 S–S bonds of 2.11 Å.", "With self-interaction taken out, the study in r²SCAN traps a hole 1.35 eV from the valence-band top, at a charge of −2. Methods can differ by half an eV or more on such a carrier, even on one structure.", "At a charge of −1 at least one starting structure didn't settle, or rearranged the whole cell, and is left out. At a charge of −1 or above, the vacancy's holes can bond the anions around it in many ways. So further starting structures brought those anions together, or moved one towards the empty site. The most promising new structures, if any, were also relaxed in r²SCAN, and count where it finds them clearly lower. A still lower one isn't ruled out. That near the valence-band top, and at so high a charge, (+3/+2) and (+2/+1) may not lie in the gap at all, given the error of the correction for the cell's size.", "The charge +2 is stable by only 0.04 eV, which is within this method's error, so it may not be stable at all. HSE06 often makes so wide a gap too narrow, by a few tenths of an eV or, in the widest, by over 2 eV, so levels may lie further from one edge or both than is given, and one just inside the true gap may be missed."]}, "run_times": {"this_property": ["Our DFT code, r²SCAN single point (24 atoms, 36 k-points): 18 s on 4 vCPUs (AMD EPYC).", "Our DFT code, HSE06 single point with band energies (24 atoms, 36 k-points, bands at 3 k-points): 3.8 min on 16 vCPUs (AMD EPYC).", "Our DFT code, r²SCAN single point with band energies (24 atoms, 45 k-points, bands at 4 k-points): 28 s on 4 vCPUs (AMD EPYC).", "Our DFT code, r²SCAN DFPT Γ-point phonons, permittivity and Born charges with their ground state (24 atoms, 45 k-points, further k-points of its own for the field's response): 2.0 min on 16 vCPUs (AMD EPYC).", "pydefect, finite-size charge corrections, 77 runs: 2 to 4 s each on 4 vCPUs, summing to 2.7 min.", "Its runs, timed or not, include those on the perfect crystal, and the semilocal search for the defect's structures."]}}